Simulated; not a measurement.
{"formula": "Ag2In2TeS3", "space_group": "C2", "property": "surface energy and band edges", "of": {"face": "(2 0 -1)", "terminations": ["Ag, with S at 0.42 Å beneath it as cut", "S, with In at 0.52 Å beneath it as cut"]}, "method": {"name": "r²SCAN+rVV10 on a slab, with HSE06 for the band edges that are marked so", "program": "dft", "known_error": "In our tests on ten faces, ionisation energies were on average 0.4 eV off in HSE06 and 0.8 in r²SCAN, and up to 1.1 and 1.7 too low (MgO), and seven faces' affinities 0.3 and 0.4 eV off on average, and up to 0.9 and 1.2; the surface energy is untested."}, "notes": ["The cut breaks 5.1 Ag–S (2.54 to 2.56 Å), 2.5 Ag–Te (2.79 Å) and 2.5 In–S (2.48 Å) bonds per nm², for the two new faces together.", "The slab's two sides differ, so its energy and stress are their means, and any pair of numbers is in the order of the terminations.", "The slab is bare and stoichiometric. A learned potential (PET-OMat) chose its cut and starting positions, from which r²SCAN+rVV10 relaxed it, with its middle held. A reconstruction may have been missed.", "The values leave out spin–orbit coupling.", "The remaining notes are on the crystal's structure and ground state.", "r²SCAN+rVV10 puts Cu's and Ag's filled d levels too high, so such a compound's gap is typically 0.6 to 1.1 eV too narrow, and can close."], "caution": "Some of these results are doubtful; see the notes after them.", "values": {"mean_surface_energy_J_per_m2": 0.48, "ionisation_energy_eV": [5.68, 5.72], "electron_affinity_eV": [4.95, 5.0], "ionisation_energy_hse06_eV": [6.04, 6.1], "electron_affinity_hse06_eV": [4.72, 4.78], "mean_tensile_surface_stress_averaged_over_directions_N_per_m": 0.0, "outer_atoms_move_out_from_slab_middle_A": [{"Ag": -0.8}, {"S": -0.22}]}, "structure": {"cell": {"a": 13.012, "b": 5.93, "c": 6.091, "beta": 116.75}, "sites": [["Ag", "4c", 0.1423, 0, 0.8636], ["In", "4c", 0.1276, 0.4635, 0.3885], ["Te", "2a", 0, 0.7439, 0], ["S", "2b", 0, 0.2295, 0.5], ["S", "4c", 0.2488, 0.2185, 0.2667]], "relaxed_in": "r²SCAN+rVV10", "starting_structure": "a calculated one, made by putting other elements into a structure from the Materials Project or the Crystallography Open Database and relaxing it with the learned potential PET-OMat", "slab": {"atoms": 32, "thickness_A": 21.4, "surface_cell": {"a": 5.93, "b": 7.25, "gamma": 65.9}}}, "ground_state": {"method": "r²SCAN+rVV10", "program": "dft", "energy_above_hull_meV_per_atom": 43, "magnetic_order": "none"}, "notes_on_the_results": {"notes": ["Relaxing moves Ag atoms by up to 1.1 Å, so the values are of a face that has rearranged, and may no longer end as it was cut."]}, "run_times": {"this_property": ["The learned potential PET-OMat, first guess at the structure, which DFT may not use (8 atoms): 15 s on 4 vCPUs (Intel Xeon).", "The learned potential PET-OMat, screening and relaxations of candidate slabs, 4 runs (at most 128 atoms): from 37 s (1 face) to 6.4 min (15 faces) on 16 vCPUs, summing to 9.0 min.", "r²SCAN+rVV10 single point, 10 runs (cell with vacuum): from 8 s (24 atoms, 9 k-points) to 55 s (32 atoms, 20 k-points) on 16 vCPUs, summing to 5.0 min.", "r²SCAN+rVV10 single point, 6 runs: from 13 s (8 atoms, 140 k-points) to 2.3 min (24 atoms, 20 k-points, cell with vacuum) on 4 vCPUs, summing to 4.9 min.", "r²SCAN+rVV10 relaxation in a fixed cell (24 atoms, 16 k-points, cell with vacuum, 6 steps): 1.9 min on 4 vCPUs (Intel Xeon Platinum 8488C).", "r²SCAN+rVV10 relaxation in a fixed cell, 2 runs (32 atoms, 16 k-points, cell with vacuum, 6 steps): 40 to 75 s each on 16 vCPUs.", "r²SCAN+rVV10 relaxation in a fixed cell (24 atoms, 16 k-points, cell with vacuum, 6 steps): 5 s on one H100 GPU.", "r²SCAN+rVV10 single point with band energies, 2 runs (32 atoms, 20 k-points, bands at 29 k-points, cell with vacuum): 48 to 83 s each on 16 vCPUs.", "r²SCAN+rVV10 single point with band energies, 2 runs (8 atoms, bands at 1 k-point): 8 s (75 k-points) and 11 s (5×5×5 k-mesh) on 4 vCPUs (AMD EPYC).", "HSE06 single point with band energies (8 atoms, 75 k-points, bands at 2 k-points): 16 s on 16 vCPUs (AMD EPYC).", "HSE06 single point, 2 runs (24 atoms, 9 k-points, cell with vacuum): 52 to 53 s each on 16 vCPUs (AMD EPYC).", "Together these used 5.8 vCPU-hours and 5 s of an H100.", "These runs were for 6 cuts of its faces together."]}}